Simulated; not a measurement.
{"formula": "Mn2Pd9Bi", "space_group": "P4/mmm", "property": "orbital make-up of the electronic states", "method": {"name": "r²SCAN, with Löwdin's projections of the states", "program": "our DFT code", "known_error": "In our tests on 61 crystals, our DFT code and VASP agreed within 0.05 eV on a centre and 1 point on a share nine times in ten, but another choice of orbitals often changes a share by 10 to 60% of itself, and typically moves a centre by 0.1 eV, or by 0.3 for an early metal's d and 0.7 for a metal's p."}, "notes": ["Our DFT code projects the states on free atoms' orbitals, made orthogonal by Löwdin's method, and our own script averages over energy, so counts and shares are approximate.", "A shell's centre is the mean energy of the middle 80% of its filled states, over all its element's atoms, and its marks are the means around their 10% and 90% points. Its count includes its share of the bonds, so a formally empty shell has one too.", "Energies are from the Fermi level, and states are counted down to −12 eV, or −17 for Bi 6s and Bi 6p. A shell may have gaps between its marks, so its centre is a mean and needn't be a level. Weight in a distant band can pull a mark far out, and the centre too.", "Densities of states are of both spins, and are converged to about 5%, except beside narrow peaks and in dips. Those at the Fermi level are averaged over about 0.1 eV, so beside a steep edge they take in its tail.", "The rest of the states lies in shells that aren't named, such as most elements' outer s, or in no orbital, as between the atoms. Most metals' empty p shells aren't projected on, so their neighbours' counts and shares take in part of that weight.", "These states are calculated without spin–orbit coupling, which would split Bi 6p.", "The remaining notes are on the crystal's structure and ground state.", "r²SCAN can give a metal moments that are too large, or that the real one lacks, and can choose the wrong order."], "caution": "The crystal's structure or ground state is in some doubt; see the notes after the results.", "values": {"filled_shells": {"Mn 3d": {"electrons_per_atom": 5.4, "centre_eV": -2.93, "lower_mark_eV": -4.6, "upper_mark_eV": -1.1}, "Pd 4d": {"electrons_per_atom": 9.4, "centre_eV": -2.67, "lower_mark_eV": -4.6, "upper_mark_eV": -0.8}, "Bi 6s": {"electrons_per_atom": 1.7, "centre_eV": -11.22, "lower_mark_eV": -12.7, "upper_mark_eV": -2.1}, "Bi 6p": {"electrons_per_atom": 2.9, "centre_eV": -4.61, "lower_mark_eV": -6.2, "upper_mark_eV": -1.3}}, "states_at_the_fermi_level_per_eV_per_atom": 0.63, "mean_states_per_eV_per_atom_in_ranges_from_the_fermi_level": {"−1.5 to 0 eV": 1.32, "−0.3 to 0 eV": 0.78, "0 to 0.3 eV": 0.47, "0 to 1.5 eV": 0.34}, "shares_at_the_fermi_level_percent": {"Pd 4d": 73, "Mn 3d": 5, "Bi 6p": 4, "Bi 6s": 1, "the rest": 17}, "states_at_the_fermi_level_per_eV_per_atom_of_its_element": {"Mn 3d": 0.19, "Pd 4d": 0.61, "Bi 6s": 0.057, "Bi 6p": 0.33}}, "structure": {"cell": {"a": 3.981, "c": 11.837}, "sites": [["Mn", "2g", 0, 0, 0.3416], ["Pd", "1c", 0.5, 0.5, 0], ["Pd", "2e", 0, 0.5, 0.5], ["Pd", "2h", 0.5, 0.5, 0.3385], ["Pd", "4i", 0, 0.5, 0.1784], ["Bi", "1a", 0, 0, 0]], "relaxed_in": "r²SCAN", "starting_structure": "a calculated one from the Alexandria database"}, "ground_state": {"method": "r²SCAN", "program": "our DFT code", "energy_above_hull_meV_per_atom": 6, "magnetic_order": "ferromagnetic", "kind_of_order_is_decided_in_this_method": false}, "notes_on_the_results": {"notes": ["Within 1.5 eV of the Fermi level the density of states, per eV and atom and averaged over about 0.1 eV, is highest (2.06) at the lower end of that range. Within 1.5 eV of the Fermi level it is lowest (0.27) at +0.75 eV.", "The remaining notes are on the crystal's structure and ground state.", "The magnetic order is undecided, since the lowest states are too close to rank with confidence."]}, "run_times": {"this_property": ["Our DFT code, r²SCAN single point with density of states (12 atoms, 243 k-points, 1,734-point k-mesh for the density of states, spin-polarised): 45 s on 16 vCPUs (AMD EPYC)."]}}